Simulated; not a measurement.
{"formula": "KAuI6", "space_group": "P-1", "property": "Mössbauer parameters", "of": {"nucleus": "197Au"}, "method": {"name": "r²SCAN+rVV10", "program": "dft", "known_error": "Those of linear gold(I) were 11 to 38% too small, and those of square-planar gold(III) up to 1.9 mm/s off, most of all where the measured one is near zero."}, "notes": ["Spin–orbit coupling is left out, which can move the gradients at and beside Au and I. In our tests it moved some heavy elements' by next to nothing, and Bi's in Bi₂Se₃ by over half.", "The remaining notes are on the crystal's structure and ground state.", "With spin–orbit coupling a gap in r²SCAN+rVV10 is usually too narrow, so it needn't be nearer the real one than the gap without."], "caution": "The crystal's structure or ground state is in some doubt; see the notes after the results.", "structure": {"cell": {"a": 5.605, "b": 8.042, "c": 7.585, "alpha": 97.65, "beta": 105.49, "gamma": 94.06}, "sites": [["K", "1a", 0, 0, 0], ["Au", "1e", 0.5, 0.5, 0], ["I", "2i", 0.2147, 0.1161, 0.5729], ["I", "2i", 0.2588, 0.6291, 0.2346], ["I", "2i", 0.4077, 0.7542, 0.8116]], "relaxed_in": "r²SCAN+rVV10", "starting_structure": "a calculated one from the Alexandria database"}, "values": {"sites": {"Au": {"isomer_shift_mm_per_s": null, "quadrupole_splitting_mm_per_s": 1.47, "Vzz_1e21_V_per_m2": 13.4, "asymmetry": 0.49, "Vzz_axis": "at 90° to its shortest bond (to I)"}}}, "ground_state": {"method": "r²SCAN+rVV10", "program": "dft", "energy_above_hull_meV_per_atom": 10, "magnetic_order": "none"}, "notes_on_the_results": {"notes": ["The parameters are for atoms at rest. Velocities are for the γ ray of 77.3 keV. The splitting has the sign of eQVzz, for the ground level's tabulated quadrupole moment Q of +547 mb (Stone, IAEA, INDC(NDS)-0833, 2021).", "At Au the isomer shift comes out as +0.95 mm/s.", "By Löwdin's projections in the DFT code, Au's d orbitals hold 9.52 electrons, and dxy + dx²−y² − (dxz + dyz)/2 − dz² is −0.38, with z along the axis of Vzz. These counts move charge from anions to cations, so they compare only between sites with like neighbours, and to about 0.03 electron. A positive imbalance makes Vzz more positive, but uneven p orbitals, which aren't counted, often outweigh it.", "The isomer shift is against a source in Pt, from the density at the nucleus by a straight line that is fitted to the measured shifts of 12 sites. It misses those by nearly a fifth of their range, so the shift isn't given as a value.", "The remaining notes are on the crystal's structure and ground state.", "The crystal's relaxation moved far from the starting structure.", "In our tests on compounds of Rh, Ir, Pd, Pt or Au with oxygen or a halogen, so narrow a gap in r²SCAN+rVV10 was typically 45 to 65% narrower than HSE06's, which may itself be too wide."]}, "run_times": {"this_property": ["r²SCAN+rVV10 single point with electric field gradients (8 atoms, 140 k-points): 60 s on 4 vCPUs (Intel Xeon).", "r²SCAN+rVV10 single point (8 atoms, 140 k-points): 20 s on 16 vCPUs (Intel Xeon).", "Together these used 9.3 vCPU-minutes."]}}